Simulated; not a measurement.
{"title": "Electromigration: the electrons' wind on dissolved Pd as it jumps into a vacancy of Ru", "method": "Plane-wave PAW DFT, at 570 eV with a Fermi–Dirac smearing of 0.1 eV and no spin–orbit coupling, in a cell of 72 sites at the cold lattice. r²SCAN relaxed this named jump's ends, from shaken starts, and its path, by a nudged elastic band of five images, and searched its start and top for lower electronic states. Other routes through the crystal weren't searched here. On a spline through that band, and with no further relaxation, 9 images (half of them by symmetry) gave self-consistent Hamiltonians on 6×6×6 k-points, which the program projected on s, p and d orbitals on 2×2×2. The highest energy is that of a parabola through the top three. The wind is from our own script, and not from that program. It sets each Hamiltonian into the infinite crystal, solves for the scattered waves at the Fermi level (broadened by 0.06 eV) to all orders, fills them as a current would with one relaxation time for all, and sums their work on the atom and its yielding neighbours. Between images it interpolates the Hamiltonians by a cubic, and takes more points of that wherever the force peaks. PBEsol, RPBE and LAK take the same path, scaled to each one's own volume of the crystal, and start from the same spin state. This is a jump in the bulk, whereas atoms in a thin line mostly move along its boundaries and faces. LAK's energies aren't given.", "our tests": "From cells of 64 sites to ones of 108 or 125, r²SCAN's K changed by 1 to 11% for the own atoms of Al, Cu and Mo, by 9 µΩ·cm (over half of a value near zero) for Rh's, and by 40% for Ni in NiAl. From about 100 sites to twice as many, it changed by 7% for that jump and by 4% for one of Al in CuAl2. Twice as many images changed it by 2% or less for Mn in Cu and Nb in Al3Nb, by 3 and 12 µΩ·cm (17% and nearly all, of values near zero) for Ir in IrAl and Rh in RhSi, and by 6 to 48% for Co in Cu, Rh, Ir, W and Co2Si, whose electronic state seems to switch on the way. A band of 11 images changed it by at most 5% in five crooked jumps, and twice the broadening raised Mo's by 11%. On unrelaxed jumps in PBEsol, a rough second route through the program's own linear response gave the force at the top within about 15% in Cu and Al and 35% in Mo. The single relaxation time is untested, and matters most where electrons and holes nearly cancel.", "lab check": "This method missed its lab check. Against 14 firmly measured effective charges times resistivities, nearly all in noble or simple metals, the main method had the wrong sign in 1 (sodium, whose cold cell distorted), and erred by a factor of 1.7 on average, with a wrong sign counted as tenfold. Against 14 less certain ones it had the wrong sign in 4, and the factor was 3.3. In transition metals its sign was wrong in 3 of 4. Most measurements include the direct force, and laboratories differ severalfold. We found none for Ru, Mo, Rh, Ir, W or a compound.", "host": {"formula": "Ru", "structure": "hcp", "space group": "P6_3/mmc (194)", "a, b and c in r²SCAN, Å": [2.705, 2.705, 4.264]}, "jump": {"sites": "from the Ru site to another", "length, Å": 2.64, "in units of a, b and c": [0.33, 0.67, 0.5], "its path, in r²SCAN": "With its copies this jump leads through the whole crystal."}, "result": {"about": "K is the current's work over the whole jump, divided by the jump's length, the charge e and the current density. It's negative where the atom is pushed along the electrons' flow, towards the anode, and K over the metal's resistivity is the wind's part of this jump's effective charge Z*. The field's direct force isn't in it. An element's measured Z* combines all the jumps that carry it through the crystal, and a solute's also has the flow of vacancies around it.", "the wind's coefficient K, in µΩ·cm, for a current along the jump": {"r²SCAN": 9, "PBEsol": 9, "RPBE": 11, "LAK": 11}, "K with the Fermi level 0.05 eV lower and higher, in r²SCAN": [11, 6], "direction": "The direction is uncertain, as a value lies within 20 µΩ·cm of zero or changes sign with the Fermi level. K's real sign may be the opposite, since this method often had the wrong sign against the few, uncertain measurements in transition metals.", "K for other currents, over the jump's length in their direction, in r²SCAN": {"along c": 4, "across c": 17}, "the size of its mean force at 10 MA/cm², in r²SCAN, eV/µm": 0.009, "the highest energy over the start, with no current, eV": {"r²SCAN": 1.92, "PBEsol": 2.03, "RPBE": 1.76}, "rates": {"about": "The common logarithm of (kT/h) exp(−E/kT), per second, for this jump once the vacancy is there, with the highest energy as E. The prefactor is assumed, so it may be a power of ten or two off. In our tests, larger cells changed such barriers by up to 7%, or by up to about 2.5 powers of ten at 105 °C.", "105 °C": {"r²SCAN": -12.7, "PBEsol": -14.2, "RPBE": -10.6}, "400 °C": {"r²SCAN": -1.2, "PBEsol": -2.1, "RPBE": -0.0}}}, "along the path, in r²SCAN": {"the atom's progress along the jump at each image, Å": [0.06, 0.34, 0.65, 0.99, 1.32, 1.65, 1.98, 2.29, 2.58], "energy at each image, eV": [0.0, 0.28, 0.94, 1.64, 1.92, 1.64, 0.94, 0.28, 0.0], "K in each stretch between images, µΩ·cm": [-90, -3, 91, 22, 22, 91, -3, -88], "its nearest atoms in r²SCAN, Å": {"at the start": ["2 Ru at 2.65", "3 Ru at 2.68", "2 Ru at 2.71", "2 Ru at 2.72", "2 Ru at 2.75"], "at the top": ["4 Ru at 2.50", "4 Ru at 2.95"]}, "the whole defect's resistivity, µΩ·cm per at.%": {"by our script, with Ziman's formula, along the jump": {"at the start": 7.84, "at the middle image": 12.6}, "at the start, as a mean over directions": {"by that formula": 8.37, "by the program's own solver, in r²SCAN": 8.1}}}, "series": ["The electrons' wind on dissolved Pd in conductors for wiring", "The electrons' wind on atoms that jump 2.64 Å into a vacancy of Ru"], "structures, in r²SCAN": {"crystal": {"primitive vectors, Å": [[2.7045, 0.0, 0.0], [-1.3523, 2.3422, 0.0], [0.0, 0.0, 4.2635]], "atoms, Å": ["Ru 0 1.5615 1.0659", "Ru 1.3523 0.7807 3.1976"], "supercell, in primitive vectors": [[2, 4, 0], [-4, -2, 0], [0, 0, 3]]}, "the jump's two sites, Å": [[0.0, 1.5615, 1.0659], [0.0, 3.1229, 3.1976]], "the atom and its nearest at the start, from its first site": ["Pd 0 0.036 0.053", "Ru -1.364 -0.784 2.167", "Ru 1.364 -0.784 2.167", "Ru 1.33 2.358 0.003", "Ru -1.33 2.358 0.003", "Ru 0 1.565 -2.145", "Ru -2.714 0.002 0.016", "Ru 2.714 0.002 0.017", "Ru -1.355 -0.781 -2.156", "Ru 1.355 -0.781 -2.156", "Ru 1.361 -2.354 -0.001", "Ru -1.362 -2.354 -0.001", "Ru 2.688 1.562 2.13", "Ru -2.689 1.562 2.13", "Ru 0 -3.12 2.133", "Ru 2.697 1.559 -2.118", "Ru -2.698 1.559 -2.118", "Ru 0 -3.12 -2.124", "Ru 0 0.036 4.259", "Ru 0 0.001 -4.264"], "the atom and its nearest at the top, from its first site": ["Pd 0 0.781 1.066", "Ru 1.435 2.458 -0.1", "Ru -1.436 -0.897 2.232", "Ru 1.435 -0.897 2.232", "Ru -1.436 2.458 -0.1", "Ru 2.652 1.538 2.122", "Ru -2.652 0.023 0.01", "Ru 2.652 0.023 0.01", "Ru -2.652 1.538 2.122", "Ru 0 0.008 4.238", "Ru 0 1.553 -2.106", "Ru 1.352 -2.33 0.001", "Ru -1.352 3.891 2.131", "Ru 1.352 3.892 2.131", "Ru -1.352 -2.33 0.001", "Ru 1.32 2.315 4.259", "Ru -1.32 -0.753 -2.128", "Ru 1.32 -0.753 -2.128", "Ru -1.32 2.315 4.259", "Ru 0 4.69 0.006", "Ru 0 -3.128 2.126"]}, "run_times": ["r²SCAN relaxation of the perfect crystal (2 atoms): 9 s on 8 vCPUs (AMD EPYC).", "r²SCAN relaxations and nudged elastic band in the DFT code (71 atoms): 5,102 s on 16 vCPUs (Intel Xeon 6975P-C).", "r²SCAN single points along a jump, with their models in local orbitals, in the DFT code (71 atoms): 3,086 s on 16 vCPUs (Intel Xeon).", "PBEsol stresses of the perfect crystal, for its volume, in the DFT code (2 atoms): 14 s on 8 vCPUs (AMD EPYC).", "PBEsol single points along a jump, with their models in local orbitals, in the DFT code (71 atoms): 2,396 s on 16 vCPUs (Intel Xeon 6975P-C).", "RPBE stresses of the perfect crystal, for its volume, in the DFT code (2 atoms): 15 s on 8 vCPUs (AMD EPYC).", "RPBE single points along a jump, with their models in local orbitals, in the DFT code (71 atoms): 1,584 s on 16 vCPUs (AMD EPYC 9R45).", "LAK stresses of the perfect crystal, for its volume, in the DFT code (2 atoms): 19 s on 8 vCPUs (AMD EPYC).", "LAK single points along a jump, with their models in local orbitals, in the DFT code (71 atoms): 3,434 s on 16 vCPUs (Intel Xeon).", "r²SCAN residual resistivity in the DFT code (71 atoms): 288 s on 16 vCPUs (AMD EPYC 9R45)."]}